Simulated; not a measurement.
{"formula": "LaY2Pd9", "space_group": "P4/mmm", "property": "Bader charges", "method": {"name": "r²SCAN, with Bader's analysis of the density", "program": "our DFT code", "known_error": "In our tests on over 100 crystals, our DFT code's and VASP's mean charges of an element differed by 0.01 e in the median, and by about 0.3 e at most, in perchlorates, where our DFT code's match a calculation with all the electrons."}, "notes": ["Sites are numbered by element in the order of the structure's list, and are given only where an element's atoms differ by 0.05 e or more.", "A Bader charge is not an oxidation state: in a salt it's usually smaller, and in an alloy it also counts how the atoms share the space.", "Our own script averages the atoms' charges, and gives any maximum of the density on a bond between two like atoms of a non-metal or metalloid to those atoms.", "Electrons between the atoms, as in an electride, count as an atom's unless the density has a maximum there."], "values": {"mean_charges_e": {"La": 1.46, "Y": 1.74, "Pd": -0.55}, "charges_of_unlike_sites_e": {"Pd1": -0.5, "Pd2": -0.6, "Pd3": -0.56, "Pd4": -0.53}, "mean_basin_volumes_Å3": {"La": 17.9, "Y": 13.3, "Pd": 18.6}}, "structure": {"cell": {"a": 4.134, "c": 12.371}, "sites": [["La", "1a", 0, 0, 0], ["Y", "2g", 0, 0, 0.3376], ["Pd", "1c", 0.5, 0.5, 0], ["Pd", "2e", 0, 0.5, 0.5], ["Pd", "2h", 0.5, 0.5, 0.3354], ["Pd", "4i", 0, 0.5, 0.1727]], "relaxed_in": "r²SCAN", "starting_structure": "a calculated one from the Alexandria database"}, "ground_state": {"method": "r²SCAN", "program": "our DFT code", "energy_above_hull_meV_per_atom": 2, "magnetic_order": "none"}, "run_times": {"this_property": ["Our DFT code, r²SCAN single point with Bader charges (12 atoms, 432 k-points): 31 s on 4 vCPUs (AMD EPYC)."]}}